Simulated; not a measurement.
{"formula": "K2CuIn3Se6", "space_group": "C2/c", "property": "relaxed structure and ground state", "method": {"name": "vdW-DF3-opt2", "program": "VASP 6.6.1", "in_general": "The crystal is relaxed with density functional theory in VASP, a plane-wave PAW code, using vdW-DF3-opt2, a nonlocal van der Waals functional, with spin. DFT starts from a learned potential's guess (PET-MAD or PET-OMat) where that lies near the starting structure, and from the starting structure too where the guess goes far. A few collinear magnetic orders are tried wherever a moment survives, and the relaxation keeps the starting symmetry unless such an order lowers it. All this is at 0 K, for perfectly ordered crystals, without zero-point energy, spin–orbit coupling or a Hubbard U. VASP gives the energies, forces and stresses, and our own optimiser moves the atoms and the cell, with the stress corrected for the finite cutoff."}, "structure": {"cell": {"a": 11.511, "b": 11.517, "c": 21.339, "beta": 97.91}, "sites": [["K", "8f", 0.0647, 0.1713, 0.0829], ["K", "8f", 0.1494, 0.4567, 0.4173], ["Cu", "8f", 0.2498, 0.1855, 0.75], ["In", "4e", 0, 0.0629, 0.25], ["In", "4e", 0, 0.5656, 0.25], ["In", "8f", 0.0349, 0.1858, 0.8857], ["In", "8f", 0.2152, 0.4358, 0.6138], ["Se", "8f", 0.0546, 0.3264, 0.5376], ["Se", "8f", 0.1029, 0.4207, 0.1788], ["Se", "8f", 0.1265, 0.0576, 0.6795], ["Se", "8f", 0.1393, 0.2077, 0.3212], ["Se", "8f", 0.1627, 0.3141, 0.8203], ["Se", "8f", 0.1638, 0.0459, 0.9624]], "relaxed_in": "vdW-DF3-opt2", "starting_structure": "a measured one from the Crystallography Open Database", "before_relaxation": {"space_group": "C2/c", "cell": {"a": 11.445, "b": 11.495, "c": 21.263, "beta": 97.68}, "sites": [["K", "8f", 0.0791, 0.1844, 0.0826], ["K", "8f", 0.1632, 0.4406, 0.4174], ["Cu", "8f", 0.2488, 0.1874, 0.75], ["In", "4e", 0, 0.061, 0.25], ["In", "4e", 0, 0.5635, 0.25], ["In", "8f", 0.0342, 0.1876, 0.8851], ["In", "8f", 0.2164, 0.4371, 0.6147], ["Se", "8f", 0.0756, 0.309, 0.5404], ["Se", "8f", 0.1019, 0.4243, 0.1793], ["Se", "8f", 0.1211, 0.058, 0.6795], ["Se", "8f", 0.137, 0.2011, 0.3208], ["Se", "8f", 0.1568, 0.3178, 0.8204], ["Se", "8f", 0.1812, 0.0665, 0.9599]]}}, "values": {"volume_Å3_per_atom": 29.19, "density_g_per_cm3": 4.55, "formation_energy_eV_per_atom": -0.733, "band_gap_eV": 0.63, "least_direct_gap_eV": 0.63, "magnetic_order": "none"}, "measured": ["Measured at an unlisted temperature: a = 11.445 Å, b = 11.495 Å, c = 21.263 Å and β = 97.68° (Ma et al., Inorganic Chemistry, 2003; COD 4313155). The relaxed volume is 1.1% larger. In the measured cell, the relaxed fractional coordinates put the farthest atom 0.32 Å from its measured place."], "notes_on_the_results": {"notes": ["Relaxed K₂CuIn₃Se₆: space group C2/c, 48 atoms in the primitive cell, 29.19 Å³ per atom, 4.55 g/cm³", "Neighbours: K1 and K2 have 7 Se at 3.27 to 3.66 Å. Cu has 4 Se (2 at 2.42, 1 at 2.44 and 1 at 2.45 Å) [CuSe₄ tetrahedron, angles 103 to 120°]. In1, In2 and In3 have 4 Se at 2.61 to 2.64 Å [InSe₄ tetrahedron, angles 102 to 116°]. In4 has 4 Se at 2.61 Å [InSe₄ tetrahedron, angles 104 to 117°]. Se1 and Se6 have 2 In at 2.61 Å (102° apart) and 3 K at 3.27 to 3.66 Å. Se2, Se3, Se4 and Se5 have 1 Cu at 2.42 to 2.45 Å, 2 In at 2.61 to 2.64 Å and 2 K at 3.34 to 3.52 Å. The shortest K–In distance is 3.95 Å.", "Formation energy: −0.733 eV per atom, from bcc K (space group Im-3m), fcc Cu (space group Fm-3m), tetragonal In (space group I4/mmm) and trigonal Se (space group P3_121).", "Magnetism: no moments survive from a start with parallel spins.", "Band gap (vdW-DF3-opt2): 0.63 eV, direct, at Γ."]}, "run_times": {"this_calculation": ["The learned potential PET-MAD, first guess at the structure, which DFT may not use (48 atoms): 8 s on 4 vCPUs (AMD EPYC).", "VASP, vdW-DF3-opt2 single point, 3 runs (48 atoms): from 21 min (16 k-points) to 50 min (32 k-points) on 32 vCPUs, summing to 97 min.", "The learned potential PET-OMat, finite-difference Hessian to precondition DFT's relaxation (48 atoms): 14 s on 4 vCPUs (AMD EPYC).", "VASP, vdW-DF3-opt2 relaxation (48 atoms, 9 k-points, 14 steps): 2.3 h on 32 vCPUs (Intel Xeon).", "VASP, vdW-DF3-opt2 single point with band energies (48 atoms, 16 k-points, bands at 56 k-points): 53 min on 32 vCPUs (AMD EPYC).", "Together these used 152 vCPU-hours."]}}